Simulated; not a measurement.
{"formula": "RbCrP2Se3S4", "space_group": "C2", "property": "band gap", "method": {"name": "HSE06, without phonons or spin–orbit coupling", "program": "dft", "known_error": "In our tests on 44 magnetic insulators of 3d metals, HSE06 missed the measured gap, mostly an edge of absorption, by 0.7 eV on average, and was usually too wide."}, "notes": ["Whether the gap is direct is judged in the zone of the magnetic cell, which is twice as large as the crystal's primitive cell and folds its bands.", "HSE06 can open a false gap in a magnetic chalcogenide, pnictide or intermetallic compound of V, Cr, Fe, Co or Ni that is really a metal, or make a real gap far too wide: in one of our tests three times the measured one.", "Excitations within a partly filled d shell can absorb light far below this gap.", "The remaining notes are on the crystal's structure and ground state.", "r²SCAN+rVV10 can choose the wrong magnetic order, or give one to a crystal that really has none."], "values": {"band_gap_eV": 2.79, "gap_type": "indirect", "least_direct_gap_eV": 2.82}, "structure": {"cell": {"a": 8.873, "b": 9.691, "c": 6.604, "beta": 96.11}, "sites": [["Rb", "2a", 0, 0, 0], ["Cr", "2b", 0, 0.623, 0.5], ["P", "4c", 0.204, 0.28, 0.5799], ["Se", "2b", 0, 0.1373, 0.5], ["Se", "4c", 0.1575, 0.6497, 0.2031], ["S", "4c", 0.1448, 0.4553, 0.7152], ["S", "4c", 0.1738, 0.7945, 0.6609]], "relaxed_in": "r²SCAN+rVV10", "starting_structure": "a calculated one from the Open Quantum Materials Database"}, "ground_state": {"method": "r²SCAN+rVV10", "program": "dft", "energy_above_hull_meV_per_atom": 2, "band_gap_eV": 1.98, "magnetic_order": "antiferromagnetic"}, "run_times": {"this_property": ["HSE06 single point with band energies (22 atoms, 16 k-points, bands at 5 k-points, spin-polarised): 83 s on 16 vCPUs (AMD EPYC)."]}}